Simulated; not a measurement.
{"formula": "Y4CoTe", "space_group": "Pnma", "property": "electric field gradients and quadrupole couplings", "method": {"name": "r²SCAN", "program": "dft", "known_error": "In our tests on 74 crystals, none a known magnet or with a U, 83 quadrupole couplings lay typically 10% from the measured ones, but small ones can be far off, and in four salts with nearly degenerate d orbitals Fe's Mössbauer splittings were mostly 1.6 to 3 times too large."}, "notes": ["The gradients are for atoms at rest. Vzz is the tensor's principal value of largest size. A coupling is the size of eQVzz/h, for the isotope's tabulated quadrupole moment Q (Stone, IAEA, INDC(NDS)-0833, 2021). A site's number counts its element's sites in the structure's order.", "Spin–orbit coupling is left out, which can move the gradients at and beside Te. In our tests it moved some heavy elements' by next to nothing, and Bi's in Bi₂Se₃ by over half.", "The gradients are those of the magnetic state, whose order, uneven filling of the orbitals or slight distortion can give a site a gradient or an asymmetry that the structure's symmetry forbids. Where it makes a site's atoms differ, the largest is given. An NQR line leaves out the hyperfine field of that order, which would split it.", "The remaining notes are on the crystal's structure and ground state.", "r²SCAN can give a metal moments that are too large, or that the real one lacks, and can choose the wrong order."], "caution": "Some of these results are doubtful; see the notes after them.", "values": {"sites": {"Y1": {"Vzz_1e21_V_per_m2": 2.91, "asymmetry": 0.6}, "Y2": {"Vzz_1e21_V_per_m2": 4.54, "asymmetry": 0.78}, "Y3": {"Vzz_1e21_V_per_m2": -6.66, "asymmetry": 0.3}, "Y4": {"Vzz_1e21_V_per_m2": 3.27, "asymmetry": 0.17}, "Co": {"Vzz_1e21_V_per_m2": 5.14, "asymmetry": 0.88, "Vzz_axis": "along b", "isotope": "59Co", "quadrupole_coupling_size_MHz": 52.2, "highest_NQR_line_MHz": 10.3}, "Te": {"Vzz_1e21_V_per_m2": -11.1, "asymmetry": 0.47}}}, "structure": {"cell": {"a": 8.224, "b": 3.945, "c": 19.448}, "sites": [["Y", "4c", 0.0114, 0.25, 0.0681], ["Y", "4c", 0.3594, 0.25, 0.9497], ["Y", "4c", 0.3547, 0.25, 0.1457], ["Y", "4c", 0.4631, 0.25, 0.7169], ["Co", "4c", 0.237, 0.25, 0.549], ["Te", "4c", 0.2377, 0.25, 0.3121]], "relaxed_in": "r²SCAN", "starting_structure": "a calculated one from the Alexandria database"}, "ground_state": {"method": "r²SCAN", "program": "dft", "energy_above_hull_meV_per_atom": 46, "magnetic_order": "antiferromagnetic"}, "notes_on_the_results": {"notes": ["By Löwdin's projections, Co's d orbitals hold 7.86 electrons, and dxy + dx²−y² − (dxz + dyz)/2 − dz² is +0.05, with z along the axis of Vzz. These counts move charge from anions to cations, so they compare only between sites with like neighbours, and to about 0.03 electron. A positive imbalance makes Vzz more positive, but uneven p orbitals, which aren't counted, often outweigh it.", "At Y1, Y2, Y3, Y4 and Te, a coarser mesh of k-points may change the gradient by up to a quarter, or by 0.04 × 10²¹ V/m² where it is small.", "Where the asymmetry is near 1, Vzz's sign and axis say little."]}, "run_times": {"this_property": ["r²SCAN single point with electric field gradients, 2 runs (24 atoms, spin-polarised): 16 min (144 k-points) and 18 min (336 k-points) on 16 vCPUs (Intel Xeon).", "r²SCAN single point (24 atoms, 144 k-points, spin-polarised): 14 min on 16 vCPUs (Intel Xeon).", "Together these used 13 vCPU-hours."]}}